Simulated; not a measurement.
{"reaction": "SiMe3(NHEt) → SiHMe3 + HN=CHMe", "what": "β-Hydride elimination from NHEt in (ethylamino)trimethylsilane, in the gas", "ligands": {"Me": "methyl", "NHEt": "ethylamido"}, "about": "Each species is calculated as one uncharged molecule in vacuum, in its lowest form found, whatever its form in a real solid, liquid or vapour. Molecules are chosen to fill series, and some have never been made.", "series": ["β-Hydride elimination from NHEt in MMe3(NHEt), in the gas", "β-Hydride elimination from X in SiMe3X, in the gas", "β-Hydride elimination from NHEt in Si(NHEt)Z3, in the gas"], "method": {"program": "The DFT code, in Gaussian basis sets, with all electrons and scalar relativity (X2C).", "structures": "Shapes, conformers and spins were searched with the learned potential OrbMol-v2. The lowest few of each spin were then relaxed in PBE0-D3(BJ), which also gave the harmonic vibrations. That used x2c-TZVPPall on C and H, and the energies' basis on other atoms.", "energies": "Single points on those structures, each with a search for lower electronic states, in x2c-TZVPPall (quadruple zeta from K on) with added diffuse functions, and with no counterpoise correction. Open shells are unrestricted, and so is a singlet where that lowers it. Each species has the spin that is lowest in ωB97M-V, which is the main method. ωB97M(2) is a double hybrid.", "CCSD(T)": "On restricted Hartree–Fock orbitals, in x2c-TZVPPall, plus MP2's change on going to x2c-QZVPPall with added diffuse functions. Hf to Hg instead have cc-pwCVTZ-PP and cc-pwCVQZ-PP, with core potentials. The valence is correlated, with any shells just under it, and the rest is frozen. It isn't extrapolated to a complete basis.", "thermal_terms": "An ideal gas at 1 bar, of rigid rotors with PBE0-D3(BJ)'s unscaled harmonic vibrations. The entropy of modes under about 100 cm⁻¹ is damped by Grimme's formula. Only one conformer counts, so entropies and free energies of floppy molecules are rough. All the methods share these terms, and the spin–orbit shift.", "charges_and_bond_orders": "Intrinsic charges and spin populations come from the DFT code's own form of intrinsic atomic orbitals, and bond orders are Wiberg–Mayer indices in similar orbitals.", "spin_orbit_coupling": "Only degenerate radicals' first-order lowering is counted, from their PBE0 orbitals, or for a free atom from the DFT code's built-in PBE atom."}, "check_against_measurements": "This kind of step is unchecked, as the check had no such case. On 16 measured enthalpies of reductive elimination (of H2, CH4, SiH4 or a halogen, mostly from groups 13 and 14), ωB97M-V is off by a mean of 11 kJ/mol (3.7%), and passes the marks that were set beforehand.", "check_of_the_search": "Of 139 random reactions that were searched again, with 2.5 times the effort and other random starts, 0 of 263 species and 2 of 32 saddles came out over 4 kJ/mol lower. The largest fall in a barrier was 41 kJ/mol (13%). The reaction enthalpies moved by a mean of 0.1 kJ/mol (0.04%). That leaves out 1 whose repeat hadn't ended.", "products_less_reactants": {"enthalpy_at_298_K_kJ_per_mol": {"ωB97M-V": 145.6, "PBE0-D3(BJ)": 151.9, "r²SCAN-D4": 145.2, "ωB97M(2)": 144.4, "CCSD(T)": 142.5}, "agreement": "The 5 values agree on its sign. They span 9 kJ/mol, or 6% of ωB97M-V's.", "its_parts_kJ_per_mol": {"ωB97M-V electronic energy": 160.7, "spin–orbit shift": 0.0, "PBE0-D3(BJ) zero-point energy": -16.0, "heating to 298 K": 0.9}, "PBE0-D3(BJ)_entropy_at_298_K_J_per_mol_K": 156, "ωB97M-V_Gibbs_energy_at_1_bar_kJ_per_mol": {"298 K": 99, "500 K": 66, "700 K": 33}, "D3(BJ)_dispersion's_part_of_PBE0's_value_kJ_per_mol": 13.9}, "barrier": {"path": "One step, in the reactant's spin, in which a hydrogen moves from the ligand's β carbon to the centre, through a four-membered ring. No other mechanism was searched, and one may be faster.", "search": "It's the lowest found in 16 tries with the learned potential OrbMol-v2, refined in PBE0-D3(BJ). Only the potential's own saddle, which lies close by, was followed downhill to both sides.", "check_against_measurements": "This reaction counts as unchecked, as the check had too few cases like it. A check on 9 measured activation energies (of β-hydride elimination from alkyls of B, Al and Ga, and of the decay of SiH4, Si2H6 and GeH4) missed its marks, as only 5 gave a saddle in PBE0. With ωB97M-V added for such saddles, 9 of the same cases give one, and ωB97M-V is off by a mean of 10 kJ/mol (6.3%), and most on Si2H6, whose saddle lies under its products. Its changes between like molecules are 83% off, and too few are clear for a verdict.", "from_the_separate_reactants_to_the_saddle_without_tunnelling": {"enthalpy_at_298_K_kJ_per_mol": {"ωB97M-V": 326.3, "PBE0-D3(BJ)": 317.6, "r²SCAN-D4": 310.0, "ωB97M(2)": 330.1, "CCSD(T)": 330.0}, "agreement": "The 5 values agree on its sign. They span 20 kJ/mol, or 6% of ωB97M-V's.", "its_parts_kJ_per_mol": {"ωB97M-V electronic energy": 340.6, "spin–orbit shift": 0.0, "PBE0-D3(BJ) zero-point energy": -12.1, "heating to 298 K": -2.3}, "PBE0-D3(BJ)_entropy_at_298_K_J_per_mol_K": -18, "ωB97M-V_Gibbs_energy_at_1_bar_kJ_per_mol": {"298 K": 332, "500 K": 335, "700 K": 338}, "D3(BJ)_dispersion's_part_of_PBE0's_value_kJ_per_mol": -2.6}, "saddle_in_PBE0-D3(BJ)": {"imaginary_wavenumber_cm⁻¹": 639, "breaking": [{"bond": "C–H", "length_Å": 1.442, "order": 0.37}, {"bond": "Si–N", "length_Å": 2.207, "order": 0.24}], "forming": [{"bond": "Si–H", "length_Å": 1.627, "order": 0.41}], "moving_hydrogen's_intrinsic_charge_e": -0.08, "centre's_intrinsic_charge_e": 1.25, "atoms_Å": "Si 0.000 0.000 0.000; C 1.344 -1.265 -0.506; H 0.919 -2.030 -1.166; H 2.170 -0.788 -1.040; H 1.759 -1.777 0.366; C -0.422 0.828 -1.624; H 0.202 1.713 -1.776; H -1.466 1.136 -1.666; H -0.215 0.139 -2.446; C -1.211 -1.085 0.917; H -2.183 -0.611 1.026; H -0.833 -1.325 1.914; H -1.302 -2.033 0.380; C 0.561 1.305 2.885; C 0.347 1.769 1.471; N -0.909 1.753 0.984; H 0.263 2.128 3.540; H 1.603 1.052 3.085; H -0.081 0.456 3.114; H 1.044 2.565 1.179; H 1.168 0.772 0.829; H -1.004 2.447 0.252"}}, "rates": {"method": "Transition-state theory for this one path, with no tunnelling or recrossing. It's capped where the step or its reverse would outrun the collisions of hard spheres 5 Å across. It's the forward rate alone, in the high-pressure limit, so a small molecule at a reactor's pressure can be far slower, and a surface far faster. The rates aren't checked against measurements, and an error of 10 kJ/mol changes one 8-fold at 300 °C. The methods share their entropies, whose error can be tenfold too, and isn't in the spread.", "200 °C": {"log10_of_the_rate_per_s": {"ωB97M-V": -23.9, "PBE0-D3(BJ)": -22.9, "r²SCAN-D4": -22.1, "ωB97M(2)": -24.3, "CCSD(T)": -24.3}, "spread_across_methods_in_powers_of_ten": 2.2, "in_ωB97M-V": {"set_by": "the saddle", "ΔH_kJ_per_mol": 325, "log10_of_the_prefactor_of_exp(−ΔH/RT)_per_s": 12.0}}, "300 °C": {"log10_of_the_rate_per_s": {"ωB97M-V": -17.5, "PBE0-D3(BJ)": -16.7, "r²SCAN-D4": -16.0, "ωB97M(2)": -17.9, "CCSD(T)": -17.9}, "spread_across_methods_in_powers_of_ten": 1.8, "in_ωB97M-V": {"set_by": "the saddle", "ΔH_kJ_per_mol": 325, "log10_of_the_prefactor_of_exp(−ΔH/RT)_per_s": 12.1}}, "400 °C": {"log10_of_the_rate_per_s": {"ωB97M-V": -13.0, "PBE0-D3(BJ)": -12.3, "r²SCAN-D4": -11.8, "ωB97M(2)": -13.3, "CCSD(T)": -13.3}, "spread_across_methods_in_powers_of_ten": 1.6, "in_ωB97M-V": {"set_by": "the saddle", "ΔH_kJ_per_mol": 325, "log10_of_the_prefactor_of_exp(−ΔH/RT)_per_s": 12.2}}}, "species": [{"species": "SiMe3(NHEt)", "name": "(ethylamino)trimethylsilane", "formula": "C5H15NSi", "spin": "singlet", "starts_relaxed": {"by the learned potential": 32, "by DFT, until clearly higher": 3}, "in_PBE0-D3(BJ)": {"bonds_to_the_centre": [{"ligand": "Me", "count": 3, "distances_Å": {"Si–C": 1.877}, "bond_order": 0.84, "relaxed_force_constant_N_per_m": 275, "ligand's_intrinsic_charge_e": -0.33}, {"ligand": "NHEt", "count": 1, "distances_Å": {"Si–N": 1.725}, "bond_order": 0.87, "relaxed_force_constant_N_per_m": 394, "ligand's_intrinsic_charge_e": -0.36}], "angles_degrees": {"C–Si–C": [108, 110, 111], "C–Si–N": [106, 110, 112]}, "centre's_charge_e": {"intrinsic": 1.3, "Bader": 2.94}, "dipole_moment_D": 0.5, "highest_filled_level_eV": -6.35, "orbital_gap_eV": 6.1, "zero_point_energy_kJ_per_mol": 507.8, "entropy_at_298_K_J_per_mol_K": 438, "strongest_harmonic_infrared_bands_[cm⁻¹,km/mol]": [[853, 180], [878, 118], [1173, 118], [1270, 95], [3124, 82]], "atoms_Å": "Si 0.000 0.000 0.000; C 1.296 -0.694 -1.168; H 0.897 -1.524 -1.757; H 1.653 0.072 -1.860; H 2.160 -1.071 -0.614; C -1.419 0.726 -0.977; H -1.081 1.541 -1.623; H -2.195 1.116 -0.315; H -1.874 -0.033 -1.617; C -0.590 -1.403 1.091; H -1.394 -1.070 1.751; H 0.218 -1.786 1.718; H -0.962 -2.237 0.491; C 3.049 1.744 1.240; C 1.774 1.174 1.844; N 0.617 1.276 0.983; H 3.301 1.230 0.311; H 3.891 1.646 1.930; H 2.925 2.805 1.012; H 1.929 0.116 2.082; H 1.578 1.664 2.805; H 0.376 2.224 0.743"}}, {"species": "SiHMe3", "name": "trimethylsilane", "formula": "C3H10Si", "spin": "singlet", "starts_relaxed": {"by the learned potential": 16, "by DFT, until clearly higher": 1}, "in_PBE0-D3(BJ)": {"bonds_to_the_centre": [{"ligand": "H", "count": 1, "distances_Å": {"Si–H": 1.493}, "bond_order": 0.92, "relaxed_force_constant_N_per_m": 271, "ligand's_intrinsic_charge_e": -0.16}, {"ligand": "Me", "count": 3, "distances_Å": {"Si–C": 1.873}, "bond_order": 0.91, "relaxed_force_constant_N_per_m": 285, "ligand's_intrinsic_charge_e": -0.29}], "angles_degrees": {"C–Si–C": [110], "C–Si–H": [109]}, "centre's_charge_e": {"intrinsic": 1.03, "Bader": 2.81}, "dipole_moment_D": 0.59, "highest_filled_level_eV": -8.54, "orbital_gap_eV": 8.36, "zero_point_energy_kJ_per_mol": 311.5, "entropy_at_298_K_J_per_mol_K": 331, "strongest_harmonic_infrared_bands_[cm⁻¹,km/mol]": [[868, 61], [911, 317], [1273, 77], [2176, 158], [3130, 58]], "atoms_Å": "Si 0.000 0.000 0.000; H -1.474 -0.203 0.126; C 0.868 -1.176 1.171; H 0.572 -0.993 2.206; H 1.953 -1.056 1.107; H 0.632 -2.216 0.934; C 0.400 1.775 0.447; H 0.096 2.003 1.471; H -0.112 2.474 -0.218; H 1.474 1.962 0.366; C 0.504 -0.354 -1.769; H -0.006 0.313 -2.466; H 1.581 -0.216 -1.899; H 0.263 -1.381 -2.051"}}, {"species": "HN=CHMe", "name": "ethanimine", "formula": "C2H5N", "smiles": "CC=N", "spin": "singlet"}], "run_times": ["search over shapes, conformers and spins, with the learned potential OrbMol-v2, 3 runs (8 to 22 atoms): 21 to 38 s each on 4 vCPUs (AMD EPYC, Intel Xeon).", "PBE0-D3(BJ) relaxations and vibrations, in the DFT code (22 atoms): 69 s on 8 vCPUs (AMD EPYC).", "single points in four functionals, with PBE0's charges and bond orders, in the DFT code, 2 runs (22 atoms): 57 to 113 s each on 8 vCPUs (AMD EPYC).", "PBE0-D3(BJ) relaxations and vibrations, in the DFT code, 2 runs (8 to 14 atoms): 23 to 80 s each on 4 vCPUs (AMD EPYC).", "single points in four functionals, with PBE0's charges and bond orders, in the DFT code, 2 runs (8 to 14 atoms): 29 to 48 s each on 4 vCPUs (AMD EPYC).", "CCSD(T) in a triple-zeta basis, and MP2 in a quadruple-zeta one, in the DFT code, 3 runs (14 to 22 atoms): 14 to 402 s each on 16 vCPUs (AMD EPYC).", "CCSD(T) in a triple-zeta basis, and MP2 in a quadruple-zeta one, in the DFT code (8 atoms): 14 s on 8 vCPUs (AMD EPYC).", "search for the saddle point, with the learned potential OrbMol-v2 (22 atoms): 286 s on 4 vCPUs (AMD EPYC).", "PBE0-D3(BJ) saddle search and vibrations, in the DFT code (22 atoms): 95 s on 8 vCPUs (AMD EPYC)."]}